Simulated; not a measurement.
{"film": "amorphous In–Zn oxide (In:Zn = 5:1)", "defect": "one H in an oxygen vacancy", "series": "Single H atoms in oxygen vacancies in amorphous In–Zn oxide (In:Zn = 5:1), from site to site", "method": "Plane-wave PAW DFT in our DFT code, at the one k-point (¼, ¼, ¼) and at the film's own fixed lattice. r²SCAN found the structures, with the middle of a smooth cutoff at 330 eV in the searches and then at 540 eV. HSE06, DD-PBE0 and HISS are single points at those structures, at 510 eV. DD-PBE0 has 1/ε∞ = 0.244 of exact exchange, by the film's calculated ε∞, and HISS is a double range-separated hybrid. An even number of electrons was relaxed without spin, and then tested for a lower magnetic state in r²SCAN, but in the hybrids only at saddles with a narrow gap. \"HSE06, relaxed\" is no single point, but has each structure converged again in HSE06. At each charge DFT relaxed starting structures about the site, and for a full shell that stayed there a learned potential proposed more. The lowest form at the site was taken, which needn't be the lowest in the cell. Where hops were searched, it then settled, step by step, into any lower minimum that it reaches with its electrons kept, either over less than 0.2 eV or, if that minimum is no hop away, by a way no higher than its lowest hop. Values are for the settled form unless they say otherwise. Only forms with the H on metal were searched, and a hydroxyl beside trapped electrons may lie lower. Further electrons count as the defect's if a metal within 4.2 Å of the H has a good share of them, so their trap may be a new bond beside it. Some starts at −1 moved metals or an O by 1 to 3 Å to make room for one, and how fast such a form arises is unknown. The learned potential followed up only the first round of those starts, and only where that gave a new or lower form. A formation energy has the Fermi level at the conduction edge, counts O from ½O₂ and H from ½H₂ at rest, and has Kumagai and Oba's correction for a charge's images. A level (q/q′) is the Fermi level at which those charges tie. Levels are counted from the same method's conduction edge in the perfect cell, with its atoms at rest, so a negative one is in the gap and a positive one in the band. That edge is at Γ, from a 2×2×2 mesh. Electrons that spread over more than a quarter of the atoms are the band's, and give no value. Atoms' shares and charges, lengths and harmonic wavenumbers are r²SCAN's. A free energy adds the ideal gas and three modes for each atom that comes or goes, and no other change in the film's vibrations or edges. To see whether the glass itself had relaxed, each full shell's form was undone, with any missing O put back in the best of up to 25 holes. A form one hop away wasn't, and may include such a gain. It's the end of one of the lowest few hops, and others may end lower. In, Ga and Zn count as bonded to O within 2.65, 2.35 and 2.5 Å, and to H within 2.45, 2.2 and 2.25. A bond to O is broken or made if it passes that by 0.15 Å on both sides. Coordinates are in Å from the O, the vacant site, the H or the middle of two H.", "film's_making": "The film is modelled by 7 cubic, periodic and stoichiometric cells of 174 atoms, with no surface and no hydrogen of their own. A learned potential cooled each from a melt, at 30 K/ps from 1,900 to 700 K, at no pressure. Most compositions were cooled more slowly, but those like this one then tend to crystallise. 1 more of this film's cells was dropped for beginning to crystallise. r²SCAN relaxed the cells to zero pressure, though a cube keeps a shear stress of about 1 GPa, and aged them: it put a vacancy (neutral, and +2) or a proton at each O, or a hydride beside each metal atom, relaxed, undid that and relaxed again, and kept any form that was over 0.04 eV lower with no O–O or metal–metal bond. A wider search can still find lower ones. A sputtered or ALD film isn't made so, and its structure may differ.", "known_errors": "At 34 sites r²SCAN's search was repeated with twice the effort and another seed. Of their 60 forms, 49 kept their energy within 0.05 eV. Seven came out lower, by up to 0.4 eV (about 30% of r²SCAN's gap), and four higher, by up to 0.75. Forms in five compositions were relaxed again in cells eight times as large, in r²SCAN at the lower cutoff and with no new search. Some bare vacancies then gave their electrons to the band, and fell by 0.4 to 1.5 eV (30% of r²SCAN's gap or more), so the small cell can hold forms that a film wouldn't. They were all three neutral ones whose filled level lay within 0.3 eV of the conduction edge, three of 13 from there to 0.7, and seven of nine at +1 within 0.6, but none of 13 deeper forms. With electrons kept at the defect, 39 levels moved by 0.05 eV (root mean square; 4% of that gap), and 81 formation energies by 0.06, but 20 others, in which more than five atoms move over 0.5 Å, by 0.18 (15%). At the same structures, 16 r²SCAN levels differed in VASP by 0.04 eV, and 40 formation energies by 0.07 (root mean squares; 3 and 5% of the gap). From each method's conduction edge, 29 levels lay on average 0.57 eV higher in r²SCAN than in the RPA with G₀W₀'s edge, and 0.40 higher in HSE06 (19 and 14% of G₀W₀'s gap). DD-PBE0's and HISS's differed from the RPA's by 2 and 5% of it (root mean squares), though their gaps are 17% wider. Those tests were made before starts that rearrange the film were added at −1. With about twice the starts, that form's energy then stayed within 0.05 eV at 11 of 16 sites, fell at two, by up to 0.7 eV (about half of r²SCAN's gap), and rose at three, by up to 0.5. In cells eight times as large, 20 forms with two electrons trapped beside one H were relaxed again too. Five of the nine whose filled level lay over r²SCAN's conduction edge or within 0.3 eV of it gave them to the band, but none of 11 deeper ones. With their electrons kept, their levels moved by 0.05 eV (root mean square; 3% of r²SCAN's gap). ", "lab_check": "We found no measured thermodynamic level or formation energy of this defect in an amorphous film, so those and their trends with composition are unchecked. In crystalline ZnO, r²SCAN makes H on an O site a shallow donor, as is observed. Five of hydrogen's harmonic wavenumbers in crystalline ZnO and In₂O₃ were 5.3% from measured ones in r²SCAN (root mean square, with the stretches' anharmonicity taken out), which just misses our bar of 5%. This defect's two were 8% low and 5% high. HSE06's gap of amorphous InGaZnO₄ is 21% under measured ones, and DD-PBE0's and HISS's are 8 to 9% over.", "cell": {"atoms": "In60 Zn12 O102", "side_Å": 13.25, "film's_density_g/cm³": 6.63}, "site": "cell 4, site 76 (In3), an O that was chosen at random, apart from its cell's others", "that_O_in_the_perfect_film": {"its_metals_(and_how_many_O_each_has)": "In at 2.04 Å (5 O), In at 2.11 Å (6 O), In at 2.15 Å (6 O)", "Bader_charge_e": -1.28, "electron's_potential_energy_over_the_mean_at_O_eV": 0.48, "atoms_within_3.5_Å_xyz": "O 0.00 0.00 0.00; In 1.77 -1.02 0.03; In -1.51 -0.92 -1.15; In -0.10 1.34 1.68; O -1.57 -0.17 2.38; Zn -0.80 -1.96 1.96; O 1.45 2.39 0.85; O -1.31 -2.65 -0.03; O 0.15 -1.12 -2.78; O -1.80 0.84 -2.26; O 1.01 -2.58 1.31; O -1.91 2.31 0.75; O 1.69 0.40 2.72; O 2.71 -0.05 -1.83; In -1.52 2.71 -1.24"}, "cell's_gap_eV": {"r²SCAN": 0.75, "HSE06": 1.75, "DD-PBE0": 2.38, "HISS": 2.64, "HSE06, relaxed": 1.83}, "calculated_static_permittivity_in_the_correction": 15.4, "charges": [{"charge": "+1", "starting_structures": "28", "hydrogen_is": "H on metal", "hydrogen": [{"nearest_O_Å": 2.745, "its_metals": "In at 1.83 Å (4 O), In at 2.20 Å (5 O)", "Bader_charge_e": -0.45}], "from_the_chosen_site_Å": 0.24, "film's_change": {"furthest_move": "O by 0.40 Å"}, "atoms_within_3.5_Å_xyz": "H 0.00 0.00 0.00; In 1.64 -0.80 0.09; In -1.71 -0.79 -1.14; In -0.15 1.69 1.91; O 1.32 2.31 0.67; O -1.39 -2.40 0.09; O 0.01 -0.93 -2.66; O -1.52 0.07 2.40; O 0.92 -2.36 1.40; Zn -0.86 -1.80 2.16; O -1.87 1.04 -2.11; O 2.58 0.15 -1.74; O -1.94 2.49 0.86; O 1.59 0.68 2.84; O 1.98 -2.53 -1.15", "H's_wavenumbers_cm⁻¹": [1363, 786, 683], "formation_energy_eV": {"r²SCAN": 2.33, "HSE06": 2.28, "DD-PBE0": 2.56, "HISS": 2.94, "HSE06, relaxed": 2.32}, "of_which_the_images'_correction_in_r²SCAN_eV": 0.1, "to_add_for_a_free_energy_eV": {"note": "Those two gases can't be in equilibrium together. In H₂, water sets a far lower potential for O, which wasn't calculated."}}, {"charge": "0", "starting_structures": "4, of which 3 gave electrons to the conduction band", "hydrogen_is": "H on metal", "hydrogen": [{"nearest_O_Å": 2.775, "its_metals": "In at 1.82 Å (4 O), In at 2.37 Å (5 O), In at 2.44 Å (4 O)", "Bader_charge_e": -0.46}], "trapped_electrons": {"of_the_highest_filled_level": "In with 4 O has 13% (and gains 0.28 e), In with 4 O has 10% (and gains 0.28 e), Zn with 4 O has 6% (and gains 0.10 e)", "closest_of_those_metals": "In–In at 3.01 Å, against 3.01 in the perfect film"}, "from_the_chosen_site_Å": 0.23, "film's_change": {"furthest_move": "O by 2.68 Å", "move_over_0.5_Å": "2 O and 1 In", "bonds_broken": "3 In–O and 1 Zn–O", "bonds_made": "3 In–O"}, "trapped_electrons'_Kohn–Sham_level_eV": {"r²SCAN": 0.14, "HSE06": -0.21, "DD-PBE0": -0.79, "HISS": -0.63, "HSE06, relaxed": -0.35}, "formation_energy_eV": {"r²SCAN": 5.57, "HSE06": 5.46, "DD-PBE0": 5.48, "HISS": 5.95, "HSE06, relaxed": 5.41}}, {"charge": "−1", "starting_structures": "99, of which 86 gave electrons to the conduction band", "hydrogen_is": "H on metal", "hydrogen": [{"nearest_O_Å": 2.702, "its_metals": "In at 1.81 Å (4 O), In at 2.34 Å (5 O)", "Bader_charge_e": -0.46}], "trapped_electrons": {"of_the_highest_filled_level": "In with 4 O has 23% (and gains 0.78 e), In with 4 O has 8% (and gains 0.22 e)", "closest_of_those_metals": "In–In at 2.85 Å, against 3.24 in the perfect film"}, "from_the_chosen_site_Å": 0.26, "film's_change": {"furthest_move": "O by 3.38 Å", "move_over_0.5_Å": "3 O and 3 In", "bonds_broken": "6 In–O", "bonds_made": "6 In–O"}, "atoms_within_3.5_Å_xyz": "H 0.00 0.00 0.00; In 1.60 -0.85 0.04; In -1.82 -0.87 -1.20; In -0.23 1.61 1.99; O 1.15 2.35 0.69; O -1.45 -2.40 0.10; O -0.12 -0.99 -2.70; O -1.60 0.01 2.40; O 0.90 -2.39 1.36; O -1.92 0.99 -1.99; Zn -0.90 -1.85 2.15; In -1.08 2.67 -1.02; O 2.50 0.08 -1.83; O -1.94 2.42 0.84; O 1.54 0.61 2.77; O 1.90 -2.58 -1.20", "H's_wavenumbers_cm⁻¹": [1427, 727, 667], "trapped_electrons'_Kohn–Sham_level_eV": {"r²SCAN": -0.27, "HSE06": -0.8, "DD-PBE0": -1.41, "HISS": -1.32, "HSE06, relaxed": -0.85}, "formation_energy_eV": {"r²SCAN": 5.22, "HSE06": 4.71, "DD-PBE0": 4.44, "HISS": 4.63, "HSE06, relaxed": 4.67}, "to_add_for_a_free_energy_eV": {"note": "Those two gases can't be in equilibrium together. In H₂, water sets a far lower potential for O, which wasn't calculated."}}], "level_(+1/−1)_from_the_conduction_edge_eV": {"r²SCAN": 1.45, "HSE06": 1.21, "DD-PBE0": 0.94, "HISS": 0.85, "HSE06, relaxed": 1.17}, "stable_charge_at_the_conduction_edge,_before_any_hop": {"r²SCAN": "+1", "HSE06": "+1", "DD-PBE0": "+1", "HISS": "+1", "HSE06, relaxed": "+1"}, "those_methods_agree_on_it": true, "formation_energy_of_this_site's_vacancy_with_no_H,_before_any_settling_elsewhere,_by_charge_eV": {"+2": {"r²SCAN": 2.37, "HSE06": 2.49, "DD-PBE0": 3.06, "HISS": 3.66, "HSE06, relaxed": 2.56}, "0": {"r²SCAN": 3.41, "HSE06": 3.05, "DD-PBE0": 3.06, "HISS": 3.43, "HSE06, relaxed": 3.06}}, "energy_of_filling_it_from_H₂,_for_each_H,_with_electrons_at_the_conduction_edge_eV": {"from charge 0 to +1": {"r²SCAN": -1.08, "HSE06": -0.77, "DD-PBE0": -0.5, "HISS": -0.49, "HSE06, relaxed": -0.73}, "from charge +2 to +1": {"r²SCAN": -0.04, "HSE06": -0.2, "DD-PBE0": -0.49, "HISS": -0.73, "HSE06, relaxed": -0.24}}, "notes": ["At charge 0, in r²SCAN, HSE06 and relaxed HSE06, the highest filled level lies over the conduction edge or within 0.6 eV of it, so in a larger cell the band may take its electrons.", "At charge −1, in r²SCAN, the highest filled level lies over the conduction edge or within 0.3 eV of it, so in a larger cell the band may take its electrons.", "At charge −1, the film doesn't go back once the defect is undone, but in r²SCAN stays 0.60 eV over where it began."], "note_on_the_runs": "A run of rough relaxations has up to four, with the time of all and the steps of the longest.", "run_times": ["rough r²SCAN relaxations of a search, in our DFT code, 13 runs (174 atoms): 64 to 402 s each on 8 vCPUs (AMD EPYC).", "relaxations with a learned potential, and not DFT (174 atoms): 14 s on one shared H100.", "rough r²SCAN relaxations of a search, in our DFT code, 42 runs (174 atoms): 177 to 2,542 s each on 4 vCPUs (AMD EPYC, AMD EPYC 9755, Intel Xeon).", "r²SCAN relaxation and single point, in our DFT code, 4 runs (174 atoms): 177 to 350 s each on 8 vCPUs (AMD EPYC, AMD EPYC 9755).", "single points in HSE06, DD-PBE0, HISS, with the search for lower states, in our DFT code, 2 runs (174 atoms): 38 to 54 s each on one H200.", "HSE06 relaxation and single point, in our DFT code, 2 runs (174 atoms): 20 to 27 s each on one H200.", "r²SCAN force constants by finite differences, in our DFT code, 3 runs (174 atoms): 206 to 399 s each on 8 vCPUs (AMD EPYC, AMD EPYC 9755).", "single points in HSE06, DD-PBE0, HISS, with the search for lower states, in our DFT code, 2 runs (174 atoms): 53 to 147 s each on one H100.", "HSE06 relaxation and single point, in our DFT code, 2 runs (174 atoms): 31 to 82 s each on one H100.", "the molecule O₂ in each method, in our DFT code (2 atoms): 76 s on one H200.", "the molecule H₂ in each method, in our DFT code (2 atoms): 63 s on one H200.", "rough r²SCAN relaxations of a search, in our DFT code (174 atoms): 12 s on one H200.", "r²SCAN relaxation and single point, in our DFT code (174 atoms): 16 s on one H200.", "single points in r²SCAN, HSE06, DD-PBE0, HISS, with the search for lower states, in our DFT code (174 atoms): 130 s on one H200.", "single points in HSE06, with the search for lower states, in our DFT code (174 atoms): 44 s on one H200."]}